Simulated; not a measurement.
{"formula": "Sc2Ir5GaB2", "space_group": "P4/mbm", "property": "Bader charges", "method": {"name": "r²SCAN, with Bader's analysis of the density", "program": "our DFT code", "known_error": "In our tests on over 100 crystals, our DFT code's and VASP's mean charges of an element differed by 0.01 e in the median, and by about 0.3 e at most, in perchlorates, where our DFT code's match a calculation with all the electrons."}, "notes": ["Sites are numbered by element in the order of the structure's list, and are given only where an element's atoms differ by 0.05 e or more.", "A Bader charge is not an oxidation state: in a salt it's usually smaller, and in an alloy it also counts how the atoms share the space.", "Our own script averages the atoms' charges, and gives any maximum of the density on a bond between two like atoms of a non-metal or metalloid to those atoms.", "Electrons between the atoms, as in an electride, count as an atom's unless the density has a maximum there.", "The values leave out spin–orbit coupling."], "caution": "The crystal's structure or ground state is in some doubt; see the notes after the results.", "values": {"mean_charges_e": {"Sc": 1.68, "Ir": -0.84, "Ga": 0.68, "B": 0.08}, "charges_of_unlike_sites_e": {"Ir1": -0.73, "Ir2": -0.87}, "mean_basin_volumes_Å3": {"Sc": 9.3, "Ir": 18.2, "Ga": 10.6, "B": 6.5}}, "structure": {"cell": {"a": 9.366, "c": 3.038}, "sites": [["Sc", "4g", 0.176, 0.676, 0], ["Ir", "2c", 0, 0.5, 0.5], ["Ir", "8j", 0.0702, 0.2163, 0.5], ["Ga", "2a", 0, 0, 0], ["B", "4g", 0.3756, 0.8756, 0]], "relaxed_in": "r²SCAN", "starting_structure": "a calculated one from the Materials Project"}, "ground_state": {"method": "r²SCAN", "program": "our DFT code", "energy_above_hull_meV_per_atom": 0, "magnetic_order": "none"}, "notes_on_the_results": {"notes": ["The remaining notes are on the crystal's structure and ground state.", "The ground state's bands, in r²SCAN, touch or overlap only slightly, and that functional can close a real gap."]}, "run_times": {"this_property": ["Our DFT code, r²SCAN single point with Bader charges (20 atoms, 324 k-points): 35 s on 16 vCPUs (Intel Xeon)."]}}